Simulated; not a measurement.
{"formula": "Tl2CdFeCl6", "space_group": "P4mm", "property": "relaxed structure and formation energy", "method": {"name": "r²SCAN+U+rVV10 (U = 2.5 eV on Fe)", "program": "our DFT code", "known_error": "On oxides and halides with a U in our tests, it missed measured formation enthalpies by 0.03 eV per atom and volumes by 2% on average. Its competing phases and elements may have used any of our builds. Put on one zero, their energies agreed within 0.13 meV per atom in nine of ten, but about one magnetic run in fifty ended in another state."}, "notes": ["A learned potential took the relaxation's first steps, and DFT finished it. No distortion of lower symmetry was looked for, except any that an order of spins or orbitals brings, so the crystal may be unstable against one.", "The values with spin–orbit coupling rest on a further run, with no atom moved and the spins started along c. All the others leave it out. In our tests on six compounds, our DFT code and VASP differed by 0.01 eV per atom on average in the coupling's effect on the formation energy.", "The hull is built from a list of measured and predicted phases of these elements, in the same method. Most of those were relaxed by a learned potential and then loosely by DFT, which in a few left the potential's cell as it was.", "The energies of the metals with a U, and of O₂, F₂ and Cl₂, each have a shift that is fitted to measured formation enthalpies.", "A label such as Cl1 counts that element's sites, in the structure's order.", "The formation energy is relative to hcp Tl, hcp Cd, Fe's fitted energy and Cl₂'s fitted energy.", "Our list of phases has no other structure of this formula, so none was compared.", "Its gap is called direct or indirect in the zone of the magnetic cell, which is twice as large as the crystal's primitive cell and folds its bands.", "In our tests on five chlorides and bromides, the gap in r²SCAN with a U was up to 1.5 eV too narrow.", "r²SCAN+U+rVV10 can choose the wrong magnetic order, or give one to a crystal that really has none."], "caution": "Some of these results are doubtful; see the notes after them.", "structure": {"cell": {"a": 7.129, "c": 5.015}, "sites": [["Tl", "2c", 0.5, 0, 0], ["Cd", "1a", 0, 0, 0.4861], ["Fe", "1b", 0.5, 0.5, 0.4874], ["Cl", "1a", 0, 0, 0.9852], ["Cl", "1b", 0.5, 0.5, 0.9839], ["Cl", "4d", 0.2573, 0.2573, 0.4813]], "relaxed_in": "r²SCAN+U+rVV10 (U = 2.5 eV on Fe)", "before_relaxation": {"source": "a calculated one from the Alexandria database", "space_group": "P4mm", "cell": {"a": 6.904, "c": 6.091}, "sites": [["Tl", "2c", 0.5, 0, 0], ["Cd", "1a", 0, 0, 0.4733], ["Fe", "1b", 0.5, 0.5, 0.4686], ["Cl", "1a", 0, 0, 0.8813], ["Cl", "1b", 0.5, 0.5, 0.8379], ["Cl", "4d", 0.2596, 0.2596, 0.3491]]}}, "values": {"formation_energy_eV_per_atom": -1.226, "energy_above_hull_meV_per_atom": 46, "band_gap_eV": 2.58, "gap_is_direct": true, "least_direct_gap_eV": 2.58, "density_g_per_cm3": 5.15, "volume_Å3_per_atom": 25.48, "magnetic_order": "antiferromagnetic", "kind_of_order_is_decided_in_this_method": true, "net_moment_μB_per_formula_unit": 0.0, "formation_energy_with_spin_orbit_eV_per_atom": -1.186, "band_gap_with_spin_orbit_eV": 2.58, "dimensions_of_bonding": 3, "is_polar": true, "nearest_neighbours_Å": {"Fe–Cl": 2.45, "Cd–Cl": 2.5, "Tl–Cl": 3.49}, "neighbours": {"Tl": "12 Cl (4 at 3.49, 4 at 3.57 and 4 at 3.62 Å) [TlCl₁₂ cuboctahedron]", "Cd": "6 Cl (1 at 2.50, 1 at 2.51 and 4 at 2.59 Å) [CdCl₆ octahedron]", "Fe": "6 Cl (4 at 2.45, 1 at 2.49 and 1 at 2.53 Å) [FeCl₆ octahedron]", "Cl1": "2 Cd at 2.50 and 2.51 Å (180° apart) and 4 Tl at 3.57 Å", "Cl2": "2 Fe at 2.49 and 2.53 Å (180° apart) and 4 Tl at 3.57 Å", "Cl3": "1 Fe at 2.45 Å, 1 Cd at 2.59 Å (Fe–Cl–Cd 179°) and 4 Tl (2 at 3.49 and 2 at 3.62 Å)"}, "lowest_mixture_of_other_formulas": [{"formula": "TlCdCl3", "space_group": "Pnma", "share_of_atoms": 0.5, "formation_energy_eV_per_atom": -1.313, "structure_is_from": "the Materials Project"}, {"formula": "TlFeCl3", "space_group": "Pnma", "share_of_atoms": 0.5, "formation_energy_eV_per_atom": -1.23, "structure_is_by_analogy": true}], "energy_above_that_mixture_meV_per_atom": 46}, "notes_on_the_results": {"notes": ["The crystal's relaxation moved far from the starting structure.", "Through its 12 Cl, Tl shares faces with 6 Tl, 4 Cd and 4 Fe, and corners with 12 Tl. Through its 6 Cl, Cd shares faces with 8 Tl, and corners with 2 Cd (Cd–Cl–Cd 180°) and 4 Fe. Through its 6 Cl, Fe shares faces with 8 Tl, and corners with 4 Cd and 2 Fe (Fe–Cl–Fe 180°).", "Occupations of the d shells' natural orbitals, out of 1 for each spin, with U = 2.5 eV on Fe: Fe, majority 1.00 × 3, 0.99 × 2 and minority 0.99, 0.13, 0.10, 0.03 × 2.", "The electrons with a U may settle in several states, and this is the lowest that a search found in this cell."]}, "run_times": {"relaxation_and_ground_state": ["The learned potential PET-OMat, first guess at the structure, which DFT may not use (10 atoms): 16 s on 4 vCPUs (AMD EPYC).", "Our DFT code, r²SCAN+U+rVV10 single point, 17 runs: from 7 s (10 atoms, 48 k-points, light settings) to 44 s (10 atoms, 150 k-points, spin-polarised, light settings) on 4 vCPUs (Intel Xeon), summing to 7.5 min.", "Our DFT code, r²SCAN+U+rVV10 single point, 4 runs (20 atoms, spin-polarised, light settings): from 17 s (4×4×4 k-mesh) to 18 s (32 k-points) on 16 vCPUs (Intel Xeon), summing to 69 s.", "Our DFT code, r²SCAN+U+rVV10 search for the lowest filling of the orbitals, 2 runs (spin-polarised, light settings): 27 s (20 atoms, 4 k-points) and 65 s (10 atoms, 3×3×3 k-mesh) on 4 vCPUs (Intel Xeon).", "Our DFT code, r²SCAN+U+rVV10 relaxation, 4 runs (spin-polarised): from 11 s (10 atoms, 48 k-points, 2 steps) to 30 s (10 atoms, 36 k-points, 12 steps) on 16 vCPUs (Intel Xeon), summing to 88 s.", "Our DFT code, r²SCAN+U+rVV10 single point with band energies, 3 runs (20 atoms, spin-polarised): from 23 s (16 k-points, bands at 8 k-points) to 36 s (72 k-points, bands at 25 k-points) on 16 vCPUs (Intel Xeon), summing to 87 s.", "Our DFT code, r²SCAN+U+rVV10+SOC single point with band energies (20 atoms, 16 k-points, bands at 8 k-points): 27 s on 16 vCPUs (Intel Xeon).", "Together these used 1.8 vCPU-hours."]}}